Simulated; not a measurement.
{"formula": "Mg4B6O13", "space_group": "I-43m", "property": "quasiparticle band gap", "method": {"name": "G₀W₀ from r²SCAN, without phonons or spin–orbit coupling", "program": "dft", "known_error": "In our tests on 11 crystals to which it gave over 7 eV, G₀W₀ from r²SCAN missed the measured band gap by 0.45 eV on average and by up to 0.9, and was too wide in all five oxides and too narrow in three of four fluorides."}, "notes": ["Excitons absorb light below this gap: by some tens of meV in a covalent semiconductor, by up to several tenths of an eV in an oxide, and by 1 to 4 eV where molecular ions or separate groups, such as NO₂⁻ or VO₄³⁻, hold them.", "The DFT code gives the quasiparticle levels, and our own scripts extrapolate them in plane waves and k-points and interpolate them onto a denser mesh of k-points."], "values": {"band_gap_eV": 8.3, "gap_type": "indirect", "valence_top_at": "N", "conduction_bottom_at": "Γ", "least_direct_gap_eV": 8.5, "least_direct_gap_at": "Γ", "numerical_error_eV": 0.11, "quasiparticle_weight_at_valence_top": 0.82, "quasiparticle_weight_at_conduction_bottom": 0.87, "gap_between_the_same_states_in_r²SCAN_eV": 5.57, "gap_between_the_same_states_with_bare_exchange_eV": 15.1}, "structure": {"cell": {"a": 7.48}, "sites": [["Mg", "8c", 0.1552, 0.1552, 0.1552], ["B", "12d", 0.25, 0.5, 0], ["O", "2a", 0, 0, 0], ["O", "24g", 0.1408, 0.1408, 0.4164]], "relaxed_in": "r²SCAN", "starting_structure": "a guess, made by putting other elements into another crystal's structure, and relaxing or resizing it with learned potentials"}, "ground_state": {"method": "r²SCAN", "program": "dft", "energy_above_hull_meV_per_atom": 19, "band_gap_eV": 5.57, "magnetic_order": "none"}, "notes_on_the_results": {"notes": ["On 32 k-points, with the screening and the empty bands cut off at 100 eV, G₀W₀'s gap is an unconverged 7.56 eV. Extrapolating the mesh, from 16 and 32 points, changes that by 0.00 eV. Extrapolating the basis, by runs with harder PAW files and cutoffs of up to 260 eV on a coarser mesh, and by a remainder that is fitted to higher cutoffs in small cells, changes it by +0.74 eV. The numerical error is about ±0.11 eV, mostly from the basis.", "Leaving out phonons usually makes so wide a gap wider than the real one, but G₀W₀ itself can fall short here, and the two errors then partly cancel: against measured gaps with the phonons' narrowing removed, G₀W₀ from r²SCAN was 0.3 eV too narrow in MgO and 0.9 in LiF."]}, "run_times": {"this_property": ["G₀W₀@r²SCAN quasiparticle energies with their ground state, 5 runs (23 atoms): from 10 s (2×2×2 k-mesh, 543 bands, 100 eV screening cutoff) to 91 s (32 k-points, 543 bands, 100 eV screening cutoff) on 4 vCPUs (Intel Xeon), summing to 4.2 min.", "G₀W₀@r²SCAN quasiparticle energies with their ground state (23 atoms, 2×2×2 k-mesh, 2,060 bands, 260 eV screening cutoff): 31 s on 16 vCPUs (AMD EPYC).", "r²SCAN single point with band energies (23 atoms, 4×4×4 k-mesh, bands at 3 k-points): 8 s on 4 vCPUs (Intel Xeon).", "Together these used 26 vCPU-minutes."]}}